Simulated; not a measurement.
{"formula": "GeSi", "space_group": "F-43m", "property": "point defect", "of": {"defect": "B on Si's site"}, "method": {"name": "HSE06 supercell at one k-point, with the atoms held where r²SCAN left them after a search in PBEsol, and corrected for its size", "program": "VASP 6.6.1, with our DFT code for the band gap and the permittivities, and pydefect 0.10.1 for the correction", "known_error": "Only two deep acceptors' levels were checked, which were 0.06 and 0.13 eV deeper than measured."}, "notes": ["Charges from +1 to −1 were calculated, in a supercell of 54 atoms whose images lie 11.8 Å apart. There, at one mean-value k-point, away from Γ, VASP relaxed eight defect structures with PBEsol, and then, with r²SCAN, the best at each charge that the defect held. A relaxation stops, often at its first step in the second functional, once it is predicted to gain under 4 meV more in the first or 8 meV in the second, and that gain is counted. One that runs out of steps may have up to 50 meV left. The size correction (after Kumagai and Oba) uses a static permittivity of 13.0.", "Only the nearest neighbours are listed, so longer bonds may be left out.", "A shallow level's depth isn't the hybrid's own, since the model takes its mass and permittivity from the study in r²SCAN."], "caution": "Some of these results are doubtful; see the notes after them.", "structure": {"cell": {"a": 5.545}, "sites": [["Ge", "4a", 0, 0, 0], ["Si", "4c", 0.25, 0.25, 0.25]], "relaxed_in": "r²SCAN", "starting_structure": "a calculated one from the Materials Project"}, "values": {"host_band_gap_eV": 1.1, "stable_charges": [0, -1], "transition_levels": [{"charges": "0/-1", "above_valence_band_eV": 0.03, "below_conduction_band_eV": 1.07, "kind": "shallow acceptor"}]}, "ground_state": {"method": "r²SCAN", "program": "our DFT code", "energy_above_hull_meV_per_atom": 13, "magnetic_order": "none"}, "notes_on_the_results": {"notes": ["VASP then ran HSE06 on two of the defect's structures and on the perfect cell, with the atoms held. Those are the states that were stable in r²SCAN or might become so, and the hybrid hasn't tested any other charge. The valence-band top is the perfect cell's highest level, moved by r²SCAN's step from its k-point to the true top, and the gap of 1.1 eV is HSE06's by our DFT code.", "As the Fermi level rises through the gap, the defect's charge goes from 0 to −1. (0/−1) is shallow: no deeper state of its hole was found, and a hydrogen-like model with a calculated band mass of 0.4 free-electron masses binds it by roughly 0.032 eV. No positive state was found to be stable in the gap.", "Counting from the valence-band top, the study from r²SCAN's energies, in the same gap, has (0/−1) shallow, about 0.032 eV from the valence-band top by a hydrogen-like model.", "At a charge of −1, it has 4 Ge at 2.15 Å, where Si had 4 Ge at 2.40 Å.", "In HSE06 some of the charge is in a band at a charge of 0, so that state is left out.", "These further numbers aren't settled. A state at a charge of 0 isn't counted, since some of the charge is in a band. If it is counted, then by HSE06's own states, at 0 and −1, (0/−1) lies 0.15 eV above the valence-band top. The energy of so spread a hole depends on the cell. At its one k-point, the perfect crystal's highest filled level lies 0.18 eV below the valence-band top, and the hole gains up to 0.11 eV by exchange with itself.", "Another form of this crystal is 5 meV per atom lower, so this one may be unstable to a distortion that this supercell can't hold.", "The remaining notes are on the crystal's structure and ground state.", "At its size, the gap in r²SCAN is typically 20 to 40% too narrow, by our tests, and can be under half the real one."]}, "run_times": {"this_property": ["Our DFT code, r²SCAN single point (2 atoms, 6×6×6 k-mesh): 2 s on 4 vCPUs (AMD EPYC 9R05).", "Our DFT code, HSE06 single point with band energies (2 atoms, 7×7×7 k-mesh, bands at 2 k-points): 6 s on 16 vCPUs (AMD EPYC).", "Our DFT code, r²SCAN single point with band energies (2 atoms, 432 k-points, bands at 4 k-points): 3 s on 4 vCPUs (Intel Xeon 6975P-C).", "Our DFT code, r²SCAN DFPT Γ-point phonons, permittivity and Born charges with their ground state (2 atoms, 7×7×7 k-mesh, 10×10×10 k-mesh for the density and further k-points of its own for the field's response): 12 s on 4 vCPUs (Intel Xeon 6975P-C).", "pydefect, finite-size charge corrections, 8 runs: 2 to 3 s each on 4 vCPUs (AMD EPYC), summing to 18 s.", "Its runs, timed or not, include those on the perfect crystal, and the semilocal search for the defect's structures."]}}